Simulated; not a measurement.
{"material": "amorphous Si₅₅N₃₈O₇ at 2.349 g/cm³", "family": "covalent amorphous films", "design": {"base": "Si", "second": "N", "second_percent": 38, "third": "O", "third_percent": 7, "fourth": null, "fourth_percent": 0, "packing": 85}, "nominal_atomic_percent": {"N": 38.0, "O": 7.0, "Si": 55.0}, "method": "Learned potentials (NEPs) cooled 6 melts of about 100 atoms (starting temperature 3300 to 3800 K) at 6.5 to 27 K/ps, at the design's density. Of several coolings of each, the amorphous one of lowest energy was annealed by the learned potential PET-MAD. The amorphous ones were 6 from NEP89. r²SCAN+rVV10 then relaxed each glass's atoms at 0 K. Springs hindered gas molecules from forming while it was hot, and where there is Si they also hinder any O from bonding to C or H. The density is an input. So fast a quench leaves far more dangling bonds than a real film has, and the composition may really crystallise or unmix. VASP then calculated the cells in r²SCAN+rVV10 at one k-point, without spin. A cell counts as relaxed if no force is over 0.15 eV/Å. A learned potential proposes how the ions follow a strain or a field, and directions in which it slides are pinned. That can leave one cell's modulus a fifth too high. The moduli are Voigt's averages, an upper bound. Neighbours are counted within 0.4 Å of the sum of their covalent radii but not across four-membered rings, and their means are over the atoms other than hydrogen. The mean bond length averages each kind of bond's median, and leaves out bonds to hydrogen. The formation energy is from the elements' crystals and molecules, whose runs had their own cutoff and k-meshes, with no correction. The electrons' responses are plain r²SCAN's. The spectrum is of independent electrons on a finer mesh, with the empty bands raised by HSE06's shift. The index is at 633 nm, from ε∞ in a finite field, with that spectrum's dispersion. A defect's absorption can pull a cell's index below √ε∞.", "check_against_measurements": {"summary": "Against measurements on deposited films, at their measured densities, this method's mean error, and its root-mean-square error in a change, were: Young's modulus 15% high and 31% (9 cases, and 4 with no value); index 31% high and 76% (10 cases, and 7 with no value); dielectric constant κ 4% low and 23% (13 cases, and 1 with no value). Over amorphous materials of all sorts, they were 1% high and 2% for 50 bond lengths, and 1% high and 13% for 53 coordination numbers. The index did no better than predicting no change. No formation energy or thermal conductivity was compared.", "properties": {"Young's modulus": {"bar": "missed, with an error in a change of 31%, against a bar of 22% and 143% for predicting no change", "least_change_taken_as_resolved": "37%"}, "dielectric constant κ": {"bar": "missed, with an error in a change of 23%, against a bar of 15% and 40% for predicting no change", "least_change_taken_as_resolved": "27%"}, "mean bond length": {"bar": "missed, with an error in a change of 2.7% among films, against a bar of 2% and 22% for predicting no change", "least_change_taken_as_resolved": "4%"}, "mean coordination number": {"bar": "missed, with an error in a change of 13% (15% among films), against a bar of 10% and 69% for predicting no change", "least_change_taken_as_resolved": "17%"}}, "failed": {"refractive index": "an error in a change of 76%, against a bar of 3.5% and 18% for predicting no change"}}, "density_g_per_cm3": {"mean": 2.349, "standard_error": 0.0, "cells": 6}, "youngs_modulus_gpa": {"mean": 138.568, "standard_error": 2.992, "cells": 6}, "mean_coordination": {"mean": 3.387, "standard_error": 0.01, "cells": 6}, "mean_bond_length_angstrom": {"mean": 1.91, "standard_error": 0.003, "cells": 6}, "formation_energy_ev_per_atom": {"mean": -0.846, "standard_error": 0.009, "cells": 6}, "pressure_gpa": {"mean": -6.229, "standard_error": 0.536, "cells": 6}, "reuss_lower_bound_on_youngs_modulus_gpa": 130.709, "neighbours": {"N": {"Si": {"number": 3.0, "median_distance_angstrom": 1.766}}, "O": {"Si": {"number": 2.024, "median_distance_angstrom": 1.655}}, "Si": {"N": {"number": 2.073, "median_distance_angstrom": 1.766}, "O": {"number": 0.258, "median_distance_angstrom": 1.655}, "Si": {"number": 1.497, "median_distance_angstrom": 2.398}}}, "notes_on_the_results": {"remarks": ["Cell 1 gave no response to a field. Its ε∞ was very uneven or far too large, as a level in the gap can make it, and is left out.", "Cell 2 gave no response to a field. The electrons didn't reach self-consistency.", "Cell 3 gave no response to a field. Its ε∞ was very uneven or far too large, as a level in the gap can make it, and is left out.", "Cell 4 gave no response to a field. Its ε∞ was very uneven or far too large, as a level in the gap can make it, and is left out.", "The cells that count have small voids, as 3% of their volume lies over 2.5 Å from any atom.", "HSE06's highest filled and lowest empty levels at Γ, which may be a defect's, lie 0.95, 0.50, 0.68, 0.52 eV apart in the cells. It puts the six levels on each side of the gap 0.45 eV further apart, on average, than r²SCAN does."]}, "run_times": ["melt and quenches on learned NEPs in LAMMPS, and an anneal on PET-MAD-S 1.6, 6 runs (100 atoms): 2,202 to 4,108 s each on 4 vCPUs (AMD EPYC, Intel Xeon).", "r²SCAN+rVV10 relaxation in VASP, 6 runs (100 atoms): 453 to 861 s each on 16 vCPUs (AMD EPYC, Intel Xeon).", "r²SCAN response to a field in VASP, 3 runs (100 atoms): 1,033 to 2,479 s each on 16 vCPUs (AMD EPYC, Intel Xeon).", "r²SCAN response to a field in VASP (again, by damped steps, as the Born charges had missed their sum rule), 3 runs (100 atoms): 3,086 to 4,897 s each on 16 vCPUs (AMD EPYC, Intel Xeon).", "r²SCAN+rVV10 force constants in VASP, 3 runs (100 atoms): 529 to 1,440 s each on 16 vCPUs (AMD EPYC).", "r²SCAN+rVV10 elastic constants in VASP, 6 runs (100 atoms): 1,012 to 2,833 s each on 16 vCPUs (AMD EPYC).", "HSE06 levels in VASP, 4 runs (100 atoms): 105 to 225 s each on 16 vCPUs (AMD EPYC, Intel Xeon).", "r²SCAN optical spectrum in VASP, 4 runs (100 atoms): 471 to 912 s each on 16 vCPUs (AMD EPYC, Intel Xeon).", "r²SCAN response to a field in VASP, with no result: 2,130 s on 16 vCPUs (AMD EPYC)."]}